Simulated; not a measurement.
{"formula": "BaMoF7", "space_group": "P2_1/c", "property": "band gap", "method": {"name": "HSE06, without phonons or spin–orbit coupling", "program": "dft", "known_error": "In our one test on a magnet of a 4d or 5d metal HSE06's gap was about 2 eV wider than the measured one, and in 44 magnetic insulators of 3d metals it missed by 0.7 eV on average."}, "notes": ["The least direct gap is taken within one spin.", "An atomic sphere holds only a third to three quarters of a 4d or 5d ion's spin.", "Coordinates of k are in the reciprocal axes of the conventional cell.", "The remaining notes are on the crystal's structure and ground state.", "The gap in r²SCAN+U may be too narrow, but a U on Mo or W can also open a gap in a crystal that is really a metal.", "r²SCAN+U can choose the wrong magnetic order, or give one to a crystal that really has none.", "A U can give moments to a compound with one d electron that really has none, as it does the metal SrVO₃, and VO₂, whose ions really pair."], "caution": "The crystal's structure or ground state is in some doubt; see the notes after the results.", "values": {"band_gap_eV": 2.34, "gap_type": "indirect, but nearly direct", "valence_top_at": "zone-boundary point k = (0.5, 0, 0)", "conduction_bottom_at": "Γ", "least_direct_gap_eV": 2.36, "least_direct_gap_at": "zone-boundary point k = (0.5, 0, 0)", "sizes_of_the_largest_moments_within_atomic_spheres_μB": {"Mo": 0.51}}, "structure": {"cell": {"a": 5.437, "b": 9.92, "c": 10.207, "beta": 92.18}, "sites": [["Ba", "4e", 0.1938, 0.1719, 0.0075], ["Mo", "4e", 0.3323, 0.6038, 0.1848], ["F", "4e", 0.0525, 0.6943, 0.2411], ["F", "4e", 0.1134, 0.54, 0.6187], ["F", "4e", 0.179, 0.0552, 0.6254], ["F", "4e", 0.2702, 0.6971, 0.022], ["F", "4e", 0.3805, 0.0332, 0.3776], ["F", "4e", 0.3853, 0.5426, 0.3621], ["F", "4e", 0.4668, 0.2454, 0.7622]], "relaxed_in": "r²SCAN+U (U = 2.7 eV on Mo)", "starting_structure": "a calculated one from the Materials Project"}, "ground_state": {"method": "r²SCAN+U", "program": "dft", "energy_above_hull_meV_per_atom": 81, "band_gap_eV": 1.82, "magnetic_order": "ferromagnetic", "kind_of_order_is_decided_in_this_method": false}, "notes_on_the_results": {"notes": ["Both edges belong to the majority spin.", "The remaining notes are on the crystal's structure and ground state.", "The crystal lies 81 meV per atom above another structure of this formula, one built by analogy with a form of SrTaF₇, in space group P2_1/m.", "The magnetic order is undecided, since the lowest states are too close to rank with confidence."]}, "run_times": {"this_property": ["HSE06 single point with band energies (36 atoms, 16 k-points, bands at 6 k-points, spin-polarised): 72 s on 32 vCPUs (AMD EPYC)."]}}